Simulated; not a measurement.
{"formula": "MgI2·H2O", "space_group": "Pnma", "property": "electric field gradients and quadrupole couplings", "method": {"name": "r²SCAN+rVV10", "program": "dft", "known_error": "In our tests on 74 crystals, 83 quadrupole couplings of various elements lay typically 10% from the measured ones, and within 25% four times in five, though small ones can be far off."}, "notes": ["The gradients are for atoms at rest. Vzz is the tensor's principal value of largest size. A coupling is the size of eQVzz/h, for the isotope's tabulated quadrupole moment Q (Stone, IAEA, INDC(NDS)-0833, 2021). A site's number counts its element's sites in the structure's order.", "Spin–orbit coupling is left out, which can move the gradients at and beside I. In our tests it moved some heavy elements' by next to nothing, and Bi's in Bi₂Se₃ by over half.", "Our tests had no ²H. Where water or a CH₃, NH₃ or NH₄ group turns, a measured coupling is an average, and can be far smaller.", "The remaining notes are on the crystal's structure and ground state.", "The gap in r²SCAN+rVV10 is typically 20 to 30% too narrow, by our tests.", "With spin–orbit coupling a gap in r²SCAN+rVV10 is usually too narrow, so it needn't be nearer the real one than the gap without."], "structure": {"cell": {"a": 9.899, "b": 4.19, "c": 12.333}, "sites": [["Mg", "4c", 0.185, 0.25, 0.0287], ["O", "4c", 0.3156, 0.25, 0.153], ["H", "4c", 0.2925, 0.25, 0.2299], ["H", "4c", 0.4134, 0.25, 0.1462], ["I", "4c", 0.1695, 0.25, 0.4163], ["I", "4c", 0.4759, 0.25, 0.6406]], "relaxed_in": "r²SCAN+rVV10", "starting_structure": "a guess, made by putting other elements into another crystal's structure, and relaxing or resizing it with learned potentials"}, "values": {"sites": {"Mg": {"Vzz_1e21_V_per_m2": -1.49, "asymmetry": 0.11, "isotope": "25Mg", "quadrupole_coupling_size_MHz": 7.17, "highest_NQR_line_MHz": 2.14}, "O": {"Vzz_1e21_V_per_m2": -16.1, "asymmetry": 0.64, "isotope": "17O", "quadrupole_coupling_size_MHz": 9.96, "highest_NQR_line_MHz": 2.8}, "H1": {"Vzz_1e21_V_per_m2": 3.78, "asymmetry": 0.15, "isotope": "2H", "quadrupole_coupling_size_MHz": 0.261, "highest_NQR_line_MHz": 0.205}, "H2": {"Vzz_1e21_V_per_m2": 3.92, "asymmetry": 0.14, "isotope": "2H", "quadrupole_coupling_size_MHz": 0.271, "highest_NQR_line_MHz": 0.213}, "I1": {"Vzz_1e21_V_per_m2": -13.2, "asymmetry": 0.09, "Vzz_axis": "towards a neighbouring H", "isotope": "127I", "quadrupole_coupling_size_MHz": 220, "highest_NQR_line_MHz": 66.0}, "I2": {"Vzz_1e21_V_per_m2": -3.03, "asymmetry": 0.01, "Vzz_axis": "at 61° to its shortest bond (to Mg)", "isotope": "127I", "quadrupole_coupling_size_MHz": 50.4, "highest_NQR_line_MHz": 15.1}}}, "ground_state": {"method": "r²SCAN+rVV10", "program": "dft", "energy_above_hull_meV_per_atom": 0, "magnetic_order": "none"}, "notes_on_the_results": {"notes": ["By Löwdin's projections, I1's p orbital along the axis of Vzz holds 1.92 electrons, and the two across it 1.87 each on average; I2's p orbital along the axis of Vzz holds 1.91 electrons, and the two across it 1.88 each on average. These counts move charge from anions to cations, so they compare only between sites with like neighbours, and to about 0.03 electron. In our tests an imbalance of under 0.2 electron followed the gradient poorly."]}, "run_times": {"this_property": ["r²SCAN+rVV10 single point with electric field gradients (24 atoms, 84 k-points): 20 s on 16 vCPUs (Intel Xeon).", "r²SCAN+rVV10 single point (24 atoms, 84 k-points): 10 s on 16 vCPUs (AMD EPYC).", "Together these used 8.0 vCPU-minutes."]}}